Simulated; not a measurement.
{"formula": "Rb8CrZr6Br20", "space_group": "Fm-3m", "property": "relaxed structure and formation energy", "method": {"name": "r²SCAN+rVV10", "program": "dft"}, "notes": ["A learned potential took the relaxation's first steps, and DFT finished it. No distortion of lower symmetry was looked for, except any that an order of spins or orbitals brings, so the crystal may be unstable against one.", "The hull is built from a list of measured and predicted phases of these elements, in the same method. Most of those were relaxed by a learned potential and then loosely by DFT, which in a few left the potential's cell as it was.", "In our tests the cohesive energies of 22 transition metals missed by 0.4 eV per atom on average, and a compound carries its elements' errors in proportion.", "A label such as Br1 counts that element's sites, in the structure's order.", "Our list of phases has no other structure of this formula, so none was compared."], "caution": "Some of these results are doubtful; see the notes after them.", "values": {"formation_energy_eV_per_atom": -1.696, "energy_above_hull_meV_per_atom": 0, "cohesive_energy_eV_per_atom": 3.86, "band_gap_eV": 1.08, "gap_is_direct": true, "least_direct_gap_eV": 1.08, "density_g_per_cm3": 4.16, "volume_Å3_per_atom": 32.84, "magnetic_order": "none", "dimensions_of_bonding": 3, "is_polar": false, "nearest_neighbours_Å": {"Cr–Zr": 2.45, "Zr–Br": 2.77, "Rb–Br": 3.17}, "neighbours": {"Rb": "10 Br (1 at 3.17, 3 at 3.35 and 6 at 4.01 Å)", "Cr": "6 Zr at 2.45 Å [octahedron]", "Zr": "1 Cr at 2.45 Å, 5 Br (4 at 2.77 and 1 at 2.88 Å) and 4 Zr at 3.46 Å", "Br1": "4 Rb at 3.17 Å", "Br2": "1 Zr at 2.88 Å and 4 Rb at 3.35 Å", "Br3": "2 Zr at 2.77 Å (77° apart) and 4 Rb at 4.01 Å"}, "lowest_mixture_of_other_formulas": [{"formula": "ZrBr2", "space_group": "R3m", "share_of_atoms": 0.514, "formation_energy_eV_per_atom": -1.515, "structure_is_from": "our own calculations"}, {"formula": "RbBr", "space_group": "Pm-3m", "share_of_atoms": 0.457, "formation_energy_eV_per_atom": -1.985, "structure_is_from": "the Materials Project"}, {"formula": "Cr", "share_of_atoms": 0.029}], "energy_above_that_mixture_meV_per_atom": -9}, "structure": {"cell": {"a": 16.629}, "sites": [["Rb", "32f", 0.3602, 0.3602, 0.3602], ["Cr", "4a", 0, 0, 0], ["Zr", "24e", 0.1472, 0, 0], ["Br", "8c", 0.25, 0.25, 0.25], ["Br", "24e", 0.3202, 0, 0], ["Br", "48h", 0, 0.1655, 0.1655]], "relaxed_in": "r²SCAN+rVV10", "before_relaxation": {"source": "a guess, made by putting other elements into another crystal's structure, and relaxing or resizing it with learned potentials", "space_group": "Fm-3m", "cell": {"a": 17.224}, "sites": [["Rb", "32f", 0.3606, 0.3606, 0.3606], ["Cr", "4a", 0, 0, 0], ["Zr", "24e", 0.1418, 0, 0], ["Br", "8c", 0.25, 0.25, 0.25], ["Br", "24e", 0.3136, 0, 0], ["Br", "48h", 0, 0.1603, 0.1603]]}}, "notes_on_the_results": {"notes": ["Through its 5 Br, Zr shares corners with 4 Zr (Zr–Br–Zr 77°). That count leaves out Rb and Cr.", "The formation energy is relative to bcc Rb, antiferromagnetic bcc Cr, ω-Zr (lower in r²SCAN+rVV10 than its usual form) and solid Br₂.", "The RbBr in the mixture lies 3 meV per atom below its usual form, which is in space group Fm-3m (COD 9009737).", "The relaxed crystal is itself among the listed phases, one built by analogy with a form of Rb₈BeZr₆Br₂₀.", "No lower state came from starting with parallel or opposed spins.", "The band gap is direct, at Γ.", "At its size, the gap in r²SCAN+rVV10 is typically 20 to 40% too narrow, by our tests, and can be under half the real one."], "on_the_method": {"known_error": "On compounds with a large volume per atom in our tests, it missed measured formation enthalpies by 0.06 eV per atom and volumes by 1.7% on average. Its competing phases and elements may have used any of our builds. Put on one zero, their energies agreed within 0.13 meV per atom in nine of ten, but about one magnetic run in fifty ended in another state."}}, "run_times": {"relaxation_and_ground_state": ["The learned potential PET-OMat, first guess at the structure, which DFT may not use (35 atoms): 7 s on 4 vCPUs (AMD EPYC).", "r²SCAN+rVV10 single point, 3 runs (35 atoms): from 10 s (2×2×2 k-mesh, spin-polarised) to 23 s (4×4×4 k-mesh) on 16 vCPUs (Intel Xeon), summing to 45 s.", "r²SCAN+rVV10 single point (35 atoms, 2×2×2 k-mesh, light settings): 19 s on 4 vCPUs (Intel Xeon).", "r²SCAN+rVV10 relaxation (35 atoms, 2×2×2 k-mesh, 7 steps): 18 s on 16 vCPUs (Intel Xeon).", "r²SCAN+rVV10 single point with band energies (35 atoms, 2×2×2 k-mesh, bands at 8 k-points): 15 s on 16 vCPUs (Intel Xeon).", "r²SCAN+rVV10 single point with band energies (35 atoms, 2×2×2 k-mesh, bands at 2 k-points): 26 s on 4 vCPUs (Intel Xeon).", "r²SCAN+rVV10 single point (35 atoms, 4×4×4 k-mesh, spin-polarised): 93 s on 16 vCPUs (Intel Xeon).", "Together these used 49 vCPU-minutes."]}}